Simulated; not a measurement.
{"formula": "In2IrO6", "space_group": "P4_2/mnm", "property": "surface energy and band edges", "of": {"face": "(1 1 0)", "termination": "O, with 2 O at 0.62 Å beneath it as cut"}, "method": {"name": "r²SCAN on a slab, with HSE06 for the band edges that are marked so", "program": "dft", "known_error": "Magnets with a gap are untested, and on ten faces of other crystals ionisation energies were on average 0.8 eV too low in r²SCAN and 0.4 eV off in HSE06, and up to 1.7 and 1.1 too low."}, "notes": ["The slab was started in the crystal's magnetic order, and no other was tried at the face.", "The band edges given are the crystal's own.", "The surface stress is rough: in our test on one face of a metal, it went from 0.8 to 1.9 N/m with the mesh and the thickness.", "The moments are sizes, for each element's outermost atoms, however deep those lie. Each is within a sphere whose radius is about 0.4 of its atom's shortest bond, so a change in that bond at the face changes the value by that alone.", "The cut isn't flat, but goes round some atoms.", "The cut breaks 12.1 In–O (2.10 to 2.22 Å) bonds per nm², for the two new faces together.", "The slab's atoms weren't shaken in DFT, so any distortion that orders the orbitals at the face may have been missed. In our tests with a U on six faces whose ions have a choice of orbitals, shaking lowered two surface energies, by 12 and 23%.", "The slab is bare and stoichiometric. A learned potential (PET-OMat) chose its cut and starting positions, from which r²SCAN relaxed it, with its middle held. A reconstruction may have been missed.", "The values leave out spin–orbit coupling.", "The remaining notes are on the crystal's structure and ground state.", "The magnetic orders were compared without spin–orbit coupling, which is strong on Ir, and can change which is lowest.", "r²SCAN can choose the wrong magnetic order, or give one to a crystal that really has none."], "caution": "Some of these results are doubtful; see the notes after them.", "values": {"surface_energy_J_per_m2": 0.77, "ionisation_energy_eV": 6.65, "electron_affinity_eV": 6.54, "ionisation_energy_hse06_eV": 7.59, "electron_affinity_hse06_eV": 6.4, "work_function_eV": 6.57, "gap_at_face_eV": 0.0, "tensile_surface_stress_averaged_over_directions_N_per_m": 2.0, "outer_atoms_move_out_from_slab_middle_A": {"O": 0.0}, "moment_within_spheres_of_topmost_atoms_μB": {"Ir": {"least": 0.13, "greatest": 0.94}}, "their_moment_within_spheres_in_the_crystal_μB": {"Ir": 0.36}}, "structure": {"cell": {"a": 4.741, "c": 9.828}, "sites": [["In", "4e", 0, 0, 0.3317], ["Ir", "2a", 0, 0, 0], ["O", "4f", 0.2787, 0.2787, 0], ["O", "8j", 0.3131, 0.3131, 0.3476]], "relaxed_in": "r²SCAN", "starting_structure": "a calculated one from the Alexandria database", "slab": {"atoms": 108, "thickness_A": 20.1, "surface_cell": {"a": 6.7, "b": 9.83, "gamma": 90.0}}}, "ground_state": {"method": "r²SCAN", "program": "dft", "energy_above_hull_meV_per_atom": 62, "magnetic_order": "antiferromagnetic"}, "notes_on_the_results": {"notes": ["The slab has no gap. That may be because its faces have states of their own, but also because its d or f electrons have filled other orbitals than in the crystal, so all its values are doubtful.", "HSE06 was run on a mesh that is coarse for a slab with no gap, so its band edges are less sure.", "The remaining notes are on the crystal's structure and ground state.", "The ground state's band edges weren't searched for again with spin–orbit coupling, so its gap with that may be too wide.", "Without a U, the gap in r²SCAN of a compound with moments on an open d shell can be several times too narrow."]}, "run_times": {"this_property": ["The learned potential PET-OMat, first guess at the structure, which DFT may not use (36 atoms): 11 s on 4 vCPUs (AMD EPYC).", "The learned potential PET-OMat, screening and relaxations of candidate slabs, 6 runs: from 8 s (at most 96 atoms) to 19 min (at most 200 atoms, 9 faces) on 16 vCPUs (AMD EPYC), summing to 30 min.", "r²SCAN relaxation in a fixed cell, 9 runs (spin-polarised, cell with vacuum): from 1.8 min (72 atoms, 12 k-points, 7 steps) to 16 min (108 atoms, 16 k-points, 10 steps) on 16 vCPUs (AMD EPYC), summing to 81 min.", "r²SCAN relaxation in a fixed cell (180 atoms, 16 k-points, spin-polarised, cell with vacuum, 7 steps): 12 min on 32 vCPUs (AMD EPYC).", "r²SCAN single point, 11 runs (spin-polarised): from 41 s (72 atoms, 9 k-points, cell with vacuum) to 16 min (180 atoms, 30 k-points, cell with vacuum) on 16 vCPUs (AMD EPYC), summing to 57 min.", "r²SCAN single point (180 atoms, 36 k-points, spin-polarised, cell with vacuum): 21 min on 32 vCPUs (Intel Xeon).", "HSE06 single point with band energies (36 atoms, 3×3×3 k-mesh, bands at 6 k-points, spin-polarised): 53 s on 32 vCPUs (AMD EPYC).", "r²SCAN single point with band energies, 3 runs (spin-polarised): from 8 s (36 atoms, 3×3×3 k-mesh, bands at 1 k-point) to 22 min (180 atoms, 30 k-points, bands at 14 k-points, cell with vacuum) on 16 vCPUs (AMD EPYC), summing to 23 min.", "r²SCAN single point with band energies (180 atoms, 36 k-points, bands at 14 k-points, spin-polarised, cell with vacuum): 31 min on 32 vCPUs (Intel Xeon).", "HSE06 single point, 2 runs (spin-polarised, cell with vacuum): 20 min (72 atoms, 9 k-points) and 33 min (108 atoms, 6 k-points) on 16 vCPUs (AMD EPYC).", "HSE06 single point (108 atoms, 9 k-points, spin-polarised, cell with vacuum): 18 min on 32 vCPUs (AMD EPYC).", "Together these used 110 vCPU-hours.", "These runs were for 3 cuts of its faces together."]}}